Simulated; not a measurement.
{"formula": "Ni9ZnAs2", "space_group": "I4/mmm", "property": "magnetic ground state among collinear orders", "method": {"name": "r²SCAN", "program": "dft", "known_error": "On metals of V to Ni other than oxides and halides in our tests, it told rightly whether a magnet has a net moment or is an antiferromagnet in 82 of 96, made strong magnets' net moments 14% too large on average, and gave moments to 13 of 22 that have no magnetic order. Its competing phases and elements may have used any of our builds. Put on one zero, their energies agreed within 0.13 meV per atom in nine of ten, but about one magnetic run in fifty ended in another state."}, "notes": ["The moments are spins alone, and a site's is that within a sphere whose radius is about 0.4 of its atom's shortest bond.", "A label such as Ni1 counts that element's sites, in the structure's order.", "Plain r²SCAN's moments in the antiferromagnetic metals that we tested were about right where the measured ones are large, but 1 to 2 μB too high where those are about 2 μB or less. Plain r²SCAN also gives moments, small or large, to many metals that have no magnetic order."], "caution": "Some of these results are doubtful; see the notes after them.", "values": {"magnetic_order": "antiferromagnetic", "kind_of_order_is_decided_in_this_method": false, "net_moment_μB_per_formula_unit": 0.0, "site_moments_μB": {"Ni1": [0.76, -0.76], "Ni3": [0.06, -0.06], "Ni4": [0.38, -0.38]}, "list_of_orders": [{"order": "parallel spins", "energy_meV_per_magnetic_atom": 0}, {"order": "the ground state's order (spins opposed in none of the Ni1–Ni1 pairs at 3.56 Å and all of the Ni4–Ni4 pairs at 7.07 Å)", "energy_meV_per_magnetic_atom": 0.9}, {"order": "spins opposed in all of the Ni1–Ni1 pairs at 3.56 Å (0.6 μB on only 1/5 of the Ni)", "energy_meV_per_magnetic_atom": 15.8}]}, "structure": {"cell": {"a": 3.575, "c": 20.943}, "sites": [["Ni", "2a", 0, 0, 0], ["Ni", "4d", 0, 0.5, 0.25], ["Ni", "4e", 0, 0, 0.3357], ["Ni", "8g", 0, 0.5, 0.0826], ["Zn", "2b", 0, 0, 0.5], ["As", "4e", 0, 0, 0.169]], "relaxed_in": "r²SCAN", "starting_structure": "a calculated one, made by putting other elements into a structure from the Materials Project or the Crystallography Open Database and relaxing it with the learned potential PET-OMat"}, "ground_state": {"method": "r²SCAN", "program": "dft", "energy_above_hull_meV_per_atom": 63}, "notes_on_the_results": {"notes": ["By their coarse meshes of k-points, the list's energies can be several meV off.", "The magnetic order is undecided, since the lowest states are too close to rank with confidence. One of them has a net moment of 1.9 μB per formula unit, and the values are for another. Spins are parallel out to 6.67 Å, and opposed in all of the Ni4–Ni4 pairs at 7.01 Å and in none of the Ni1–Ni1 pairs at 7.15 Å. The spins form (001) layers 1.7 to 7.0 Å apart, three up and three down.", "This is the lowest state found from 15 collinear starts. The list's distances and energies, per magnetic atom, are from rougher runs with fewer k-points, on the structure relaxed from parallel spins. With the two compared states relaxed and with the full k-points, this state lies 0.6 meV per magnetic atom below parallel spins. The list leaves out the state without moments, which lies at +18.1. The atoms that count as magnetic here are 5/9 of the Ni."]}}